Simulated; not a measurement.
{"property": "formation energy and charge levels of a defect in a 2D semiconductor or insulator", "host": "monolayer InSe (GaSe type)", "formula": "InSe", "defect": "W on a site of Se", "symbol": "W_Se", "series": ["Atoms on a site of Se, in monolayer InSe, with what is put in changing", "Monolayers with W on the site of an anion, with the host changing"], "method": "Plane-wave PAW DFT in our DFT code, on a free-standing monolayer that repeats only in its plane, with no symmetry and no vibrations. r²SCAN+rVV10 made 166 rough relaxations in a cell of 36 sites at one k-point, from different sites, remade bonds, random moves and net spins, and from the lowest neutral shapes among 120 relaxations in a learned potential. The search had no starts from the learned potential PET-MAD. In 3,051 other cases its starts gave a neutral form over 0.1 eV (4% of a typical gap) below the other first starts' in 1.0%, and such a form of another defect in 2.4%. That test covered only neutral states. r²SCAN+rVV10 relaxed the lowest few at each charge in the main cell of 144 sites at Γ, and HSE06, which has no dispersion here, relaxed the lowest few of those, and each charge's shape at the next. r²SCAN+rVV10 also tried HSE06's lowest. rev-vdW-DF2 relaxed only r²SCAN+rVV10's lowest, or failing that HSE06's. Each of these three functionals has its own lattice, which is held. Forces were brought under 0.025 eV/Å. The charges from −2 to +2 were tried. The screened hybrid is a single point on HSE06's structure. It is r²SCAN with a share of exact exchange that follows the sheet's calculated screening, from 14% at short range to 100% at long range. Spin–orbit coupling is only in the values that name it, which are single points with any moment along the normal. Each listed charge's lowest state in the main cell was tested by our DFT code's search for lower electronic states. A charged cell is corrected to a lone defect by our own form of the dielectric-slab correction (after Komsa and others, Phys. Rev. X 4, 031044), with r²SCAN+rVV10's static polarisabilities and the far atoms' potentials.", "lab_check_and_known_error": "This kind missed its lab check for levels, sites and ionisation energies, and passed it for the type of doping. The levels were measured by tunnelling in Mo and W dichalcogenides on substrates, while these sheets are free, and are themselves uncertain by 0.1 to 0.35 eV. With spin–orbit shifts added, HSE06's one-electron levels missed 21 measured depths by 0.30 eV on average (14% of the gap, against a mark of 10%), mostly by being shallower, and ordered 87% of clearly different pairs rightly. Its charge transition levels missed 12 by 0.29 eV (15%), the screened hybrid's by 0.27 (14%), and both ordered only 55% rightly. HSE06 had the measured type of doping in 24 of 26 cases, and the site, shape or spin in 10 of 14, some of them measured on thicker crystals, and two hosts' ionisation energies missed by 3% on average. Before doubtful measurements were set aside those were 25 of 29, 10 of 15 and, for three hosts, 6%. No formation energy was checked against a measurement. In r²SCAN+rVV10, and mostly in Mo and W dichalcogenides, a cell about twice as large moved formation energies and levels by 0.02 eV on average (under 1% of the mean energy or gap), though a shallow carrier's can move by 0.2. In that functional VASP repeated 49 formation energies to 0.02 eV on average (0.7% of their mean size), and 99 levels to under 0.01 eV (0.3% of the gap). In 59 cases from across this kind, a search with three times the starts found an HSE06 state that was over 0.1 eV lower (4% of a typical gap) at 10 of 195 charges, by up to 0.85 eV, though at none in a Mo or W dichalcogenide.", "definitions": "A defect counts as named while its guests stay near their sites and no other atom leaves its own by most of a bond. Other defects of the same atoms, such as swaps, weren't searched in full. Charge transition levels are thermodynamic, between the lowest shapes and spins found at each charge, and include the weakly screened energy of charging a sheet in vacuum. Of the band gaps, only the screened hybrid's and G₀W₀'s have that energy too, so a level just beyond another method's edge (a negative depth) can be inside a free sheet's gap. The screened hybrid's depths can be a few tenths of an eV too large, as its gap is mostly wider than G₀W₀'s and lacks spin–orbit coupling. A substrate or a dielectric would narrow the gap, and make donors and acceptors shallower. A carrier spreads over the cell if its mean weight on the outer half of the atoms is over 60% of that on all. A charge that is only such a carrier isn't counted, and a method that doesn't hold a charge has no value for its levels. A defect that is positive at mid-gap acts as a donor, and one that is negative as an acceptor, while a neutral one may still be a deep trap. There two charges are given where a level lies within 0.1 eV, and a neutral defect's spread carrier counts as given up. The screening length is 2π times the in-plane polarisability. One-electron levels are Kohn–Sham eigenvalues above that method's valence band, aligned by the far atoms with no charge correction. They're among the ten bands on either side of the last filled one, less those that spread over the cell. Without spin or spin–orbit coupling each holds two electrons. HSE06's solid reservoirs have r²SCAN+rVV10's cells, which are scaled to its own minimum unless they hold layers, chains or molecules. In a limit that is rich in one of the host's elements, the monolayer sets the other's, and no further compound is considered. A method in which the monolayer is unstable against its elements has no such limits. Heights count from the bent sheet, and nearest atoms are in Å from the defect's middle, with z along the normal. Moments are Hirshfeld's. A small v is a vacancy.", "notes": ["In HSE06 and r²SCAN+rVV10 neutral W_Se is metastable, since the same atoms are lower as another defect, which is described at the end. No barrier between them was calculated, and no other neutral value is of that form.", "In HSE06 the level to the charge +2 lies well inside the valence band, and isn't listed.", "In HSE06 the level to the charge -2 lies well inside the conduction band, and isn't listed."], "host_values": {"lattice_constants_Å": {"HSE06": [4.039], "r²SCAN+rVV10": [4.007], "rev-vdW-DF2": [4.049]}, "bonds_in_HSE06_Å": {"In–Se": [2.65], "In–In": [2.8]}, "band_gap_eV": {"HSE06": 2.27, "screened hybrid": 3.18, "r²SCAN+rVV10": 2.07, "rev-vdW-DF2": 1.46, "r²SCAN+rVV10 with spin–orbit coupling": 2.05, "G₀W₀ from r²SCAN, on HSE06's structure": 3.02}, "valence_band_from_the_vacuum_eV": {"HSE06": -6.43, "screened hybrid": -6.95, "r²SCAN+rVV10": -6.27, "rev-vdW-DF2": -6.16, "r²SCAN+rVV10 with spin–orbit coupling": -6.24}, "static_screening_length_in_r²SCAN+rVV10_Å": 40.1, "carriers_trapped_by_the_perfect_sheet": {"about": "In the same cells and methods, the sheet with no defect was searched for a pair of holes or of electrons that traps itself, from joined atoms and broken bonds, and in HSE06 for a single carrier, from a few distortions. A positive depth means that they are lower trapped than in the band, and a negative one that the state is metastable. No barrier to trapping was calculated, and none of this was checked against a measurement.", "states": [{"carriers": "a hole", "structure_in_HSE06": "No bond is made or broken. The largest moment is 0.09 μB, on Se.", "transition": "(+1/0)", "above_the_valence_band_eV": {"HSE06": -0.24, "screened hybrid": 0.2}}, {"carriers": "two holes", "structure_in_HSE06": "One In lies 1.09 Å outwards from a site of In, with 3 Se at 2.52 Å. One In lies 1.09 Å outwards from a site of In, with 3 Se at 2.52 Å. Those two sites are 2.80 Å apart, one above the other.", "transition": "(+2/0)", "above_the_valence_band_eV": {"HSE06": -0.41, "screened hybrid": -0.05, "r²SCAN+rVV10": -0.74}}]}, "formation_energy_eV_per_formula_unit": {"HSE06": -1.29, "r²SCAN+rVV10": -1.2, "rev-vdW-DF2": -0.89}}, "formation_energy_when_neutral_eV": {"caution": "Some of these results are doubtful; see the notes after them.", "from bcc W and solid Se (P3_121)": {"HSE06": 6.53, "r²SCAN+rVV10": 6.63, "rev-vdW-DF2": 5.84}, "on the two limits": "They are lower bounds, since a guest's own compounds with the host's elements may form first, which can raise them by several eV.", "In-rich, with W from bcc W": {"HSE06": 5.24, "r²SCAN+rVV10": 5.44, "rev-vdW-DF2": 4.95}, "Se-rich, with W from bcc W": {"HSE06": 6.53, "r²SCAN+rVV10": 6.63, "rev-vdW-DF2": 5.84}, "notes_on_the_results": {"caution": ["At the charge 0 the same atoms were 1.6 eV lower as another defect, in HSE06, which isn't counted."]}}, "charge_with_the_Fermi_level_at_mid_gap": {"HSE06": "0", "screened hybrid": "0", "r²SCAN+rVV10": "0", "rev-vdW-DF2": "0"}, "charges_stable_within_the_gap": {"HSE06": [1, 0, -1], "screened hybrid": [1, 0, -1]}, "charge_transition_levels": [{"transition": "(+1/0)", "caution": "Some of these results are doubtful; see the notes after them.", "from_the_vacuum_eV": {"HSE06": -5.73, "screened hybrid": -5.77, "r²SCAN+rVV10": -5.72, "rev-vdW-DF2": -5.85, "r²SCAN+rVV10 with spin–orbit coupling": -5.72}, "above_the_valence_band_eV": {"HSE06": 0.7, "screened hybrid": 1.17, "r²SCAN+rVV10": 0.55, "rev-vdW-DF2": 0.31, "r²SCAN+rVV10 with spin–orbit coupling": 0.52}, "below_the_conduction_band_eV": {"HSE06": 1.57, "screened hybrid": 2.0, "r²SCAN+rVV10": 1.53, "rev-vdW-DF2": 1.16, "r²SCAN+rVV10 with spin–orbit coupling": 1.53}, "notes_on_the_results": {"caution": ["At the charge 0 the same atoms were 1.6 eV lower as another defect, in HSE06, which isn't counted."]}}, {"transition": "(0/-1)", "caution": "Some of these results are doubtful; see the notes after them.", "from_the_vacuum_eV": {"HSE06": -4.38, "screened hybrid": -4.46, "r²SCAN+rVV10": -4.39, "rev-vdW-DF2": -4.49, "r²SCAN+rVV10 with spin–orbit coupling": -4.37}, "above_the_valence_band_eV": {"HSE06": 2.06, "screened hybrid": 2.49, "r²SCAN+rVV10": 1.88, "rev-vdW-DF2": 1.67, "r²SCAN+rVV10 with spin–orbit coupling": 1.87}, "below_the_conduction_band_eV": {"HSE06": 0.21, "screened hybrid": 0.69, "r²SCAN+rVV10": 0.19, "rev-vdW-DF2": -0.2, "r²SCAN+rVV10 with spin–orbit coupling": 0.18}, "notes_on_the_results": {"caution": ["At the charge 0 the same atoms were 1.6 eV lower as another defect, in HSE06, which isn't counted."]}}], "agreement_of_the_methods": "HSE06, r²SCAN+rVV10 and rev-vdW-DF2 agree on the sign of the formation energy from the elements, and span 0.79 eV, or 12% of the largest. HSE06, screened hybrid, r²SCAN+rVV10 and rev-vdW-DF2 agree on its charge at mid-gap. From the vacuum, the 4 functionals' (+1/0) levels span 0.13 eV, or 6% of HSE06's gap. From the vacuum, the 4 functionals' (0/-1) levels span 0.11 eV, or 5% of HSE06's gap.", "states": [{"charge": 1, "method": "HSE06", "net_spin_μB": 1, "structure": "One W lies 1.19 Å from the sheet's middle plane, in a hollow, with 6 In at 2.62 (×2), 2.88 (×2), 3.19 and 3.59 Å and 2 Se at 2.66 Å. A site of Se is empty, and around it In–In is 3.24 (×2) and 4.55 Å, against 4.04 Å in the perfect sheet. Of the host's atoms, these have drawn together: In–In from 4.04 to 3.20 Å and In–In from 4.04 to 3.24 Å (×2). Of the host's atoms, these have drawn apart: In–In from 2.80 to 3.33 Å (×2). The sheet bends by 0.2 Å across the cell.", "largest_moments_μB": ["W 0.81", "In 0.06"], "Bader_charges_e": ["W +0.35"], "one_electron_levels_in_the_gap_eV": {"HSE06": ["0.23: up, filled, 44% on Se, 38% on In, 18% on W", "1.78: up, empty, 37% on W, 33% on Se, 31% on In", "0.06: down, filled, 62% on Se, 33% on In, 5% on W", "0.24: down, filled, 37% on Se, 33% on In, 30% on W", "1.43: down, empty, 43% on In, 37% on W, 20% on Se", "2.03: down, empty, 37% on Se, 32% on In, 31% on W"], "r²SCAN+rVV10 with spin–orbit coupling": ["0.05: filled", "0.26 (×2): filled", "1.01: empty", "1.47: empty", "1.57: empty"]}, "charge_correction_eV": 0.68, "nearest_atoms": ["W 0.62 -0.36 1.05", "In -2.14 1.23 1.08", "In -1.39 -1.82 1.84", "In 0.88 2.12 1.84", "Se 1.34 -2.71 2.08", "Se 3.02 0.19 2.08", "In -0.41 -1.61 -1.34", "In 1.19 1.16 -1.34", "In 3.73 -2.16 1.04", "Se -2.50 3.61 2.46", "Se -4.37 0.36 2.46"], "next_states_found": [{"higher_by_eV": {"HSE06": 0.44}, "net_spin_μB": 3, "structure": "One In lies 1.02 Å outwards and 0.98 Å sideways from a site of In, with 1 Se at 2.47 Å, 1 W at 2.64 Å and 1 In at 3.40 Å. From it, that site's other neighbours are 1 Se at 3.21 Å and 1 In at 3.65 Å. One W lies 1.70 Å from the sheet's middle plane, in a hollow, with 2 Se at 2.57 and 2.61 Å and 5 In at 2.64, 2.83, 2.86, 3.28 and 3.30 Å. A site of Se is empty, and around it In–In is 3.23 Å, against 4.04 Å in the perfect sheet. Those two sites are 2.65 Å apart. Of the host's atoms, these have drawn together: In–In from 4.04 to 3.23 Å. The sheet bends by 0.3 Å across the cell."}, {"higher_by_eV": {"HSE06": 0.74}, "net_spin_μB": 1, "structure": "One In lies 1.44 Å outwards and 1.11 Å sideways from a site of In, with 1 Se at 2.51 Å, 1 W at 2.63 Å and 1 In at 3.23 Å. From it, that site's other neighbours are 1 Se at 3.31 Å and 1 In at 3.87 Å. One W lies 2.02 Å from the sheet's middle plane, in a hollow, with 2 Se at 2.40 and 2.52 Å and 5 In at 2.63, 2.84, 2.86 and 3.25 (×2) Å. A site of Se is empty, and around it In–In is 3.25 Å, against 4.04 Å in the perfect sheet. Those two sites are 2.64 Å apart. Of the host's atoms, these have drawn together: In–In from 4.04 to 3.25 Å. Of the host's atoms, these have drawn apart: In–Se from 2.65 to 3.14 Å. The sheet bends by 0.4 Å across the cell."}]}, {"charge": 0, "method": "HSE06", "net_spin_μB": 0, "structure": "One In lies 0.78 Å outwards and 0.81 Å sideways from a site of In, with 2 Se at 2.51 and 2.99 Å, 1 W at 2.59 Å and 1 In at 3.21 Å. From it, that site's other neighbours are 1 In at 3.43 Å. One In lies 0.78 Å outwards and 0.81 Å sideways from a site of In, with 2 Se at 2.51 and 2.99 Å, 1 W at 2.59 Å and 1 In at 3.21 Å. From it, that site's other neighbours are 1 In at 3.43 Å. One W lies 1.29 Å from the sheet's middle plane, in a hollow, with 6 In at 2.59 (×2), 2.85 (×2), 3.18 and 3.58 Å and 2 Se at 2.66 Å. A site of Se is empty. Of the host's atoms, these have drawn together: In–In from 4.04 to 3.15 Å. The sheet bends by 0.2 Å across the cell.", "Bader_charges_e": ["In +0.54", "In +0.54", "W +0.30"], "one_electron_levels_in_the_gap_eV": {"HSE06": ["0.18: filled, 58% on Se, 34% on In, 8% on W", "0.37: filled, 38% on W, 33% on Se, 29% on In", "0.64: filled, 39% on In, 34% on W, 27% on Se", "2.15: empty, 41% on Se, 37% on In, 22% on W"], "r²SCAN+rVV10 with spin–orbit coupling": ["0.16 (×2): filled", "0.45 (×2): filled", "0.68 (×2): filled", "1.80 (×2): empty"]}, "nearest_atoms": ["In -1.23 -1.77 2.15", "In 0.91 1.95 2.15", "W 0.80 -0.46 1.21", "Se 1.57 -2.82 2.15", "Se 3.23 0.05 2.15", "In -1.95 1.12 0.96", "Se -2.93 -3.43 2.95", "Se 1.51 4.25 2.95", "In -0.27 -1.66 -1.14", "In 1.30 1.07 -1.14", "In -0.54 5.11 1.39", "In -4.70 -2.09 1.39", "In 3.90 -2.25 1.04", "Se -2.35 3.50 2.43", "Se -4.21 0.28 2.43", "In 1.46 -5.44 1.28", "In 5.44 1.46 1.28"], "next_states_found": [{"higher_by_eV": {"HSE06": 0.54}, "net_spin_μB": 2, "structure": "One In lies 1.13 Å outwards and 0.99 Å sideways from a site of In, with 1 Se at 2.48 Å, 1 W at 2.60 Å and 1 In at 3.32 Å. From it, that site's other neighbours are 1 Se at 3.27 Å and 1 In at 3.71 Å. One W lies 1.83 Å from the sheet's middle plane, in a hollow, with 5 In at 2.60, 2.75, 2.86, 2.98 and 3.53 Å and 2 Se at 2.63 and 2.67 Å. A site of Se is empty, and around it In–In is 3.26 Å, against 4.04 Å in the perfect sheet. Those two sites are 2.65 Å apart. Of the host's atoms, these have drawn together: In–In from 4.04 to 3.26 Å. The sheet bends by 0.4 Å across the cell."}]}, {"charge": -1, "method": "HSE06", "net_spin_μB": 1, "structure": "One In lies 0.99 Å outwards and 0.77 Å sideways from a site of In, with 2 Se at 2.54 and 2.96 Å, 1 W at 2.59 Å and 1 In at 3.23 Å. From it, that site's other neighbours are 1 In at 3.61 Å. One In lies 0.99 Å outwards and 0.77 Å sideways from a site of In, with 2 Se at 2.54 and 2.96 Å, 1 W at 2.59 Å and 1 In at 3.23 Å. From it, that site's other neighbours are 1 In at 3.61 Å. One W lies 1.27 Å from the sheet's middle plane, with 6 In at 2.59 (×2), 2.83 (×2), 3.01 and 3.47 Å and 2 Se at 2.82 Å. A site of Se is empty. Of the host's atoms, these have drawn together: In–In from 4.04 to 3.16 Å. The sheet bends by 0.2 Å across the cell.", "largest_moments_μB": ["W 0.85"], "Bader_charges_e": ["In +0.52", "In +0.52", "W +0.20"], "one_electron_levels_in_the_gap_eV": {"HSE06": ["0.19: up, filled, 59% on Se, 34% on In, 7% on W", "0.46: up, filled, 41% on W, 32% on Se, 27% on In", "0.82: up, filled, 42% on In, 30% on W, 27% on Se", "1.23: up, filled, 41% on W, 30% on Se, 29% on In", "0.05: down, filled, 65% on Se, 32% on In", "0.18: down, filled, 57% on Se, 34% on In, 10% on W", "0.25: down, filled, 55% on Se, 35% on In, 10% on W", "0.75: down, filled, 37% on In, 33% on W, 31% on Se", "1.04: down, filled, 42% on In, 35% on W, 23% on Se"], "r²SCAN+rVV10 with spin–orbit coupling": ["0.07 (×3): filled", "0.20 (×2): filled", "0.24: filled", "0.55: filled", "0.78: filled", "0.87: filled", "1.01: filled", "1.29: filled"]}, "charge_correction_eV": 0.66, "nearest_atoms": ["In -1.35 -1.63 2.38", "In 0.74 1.99 2.38", "W 0.56 -0.33 1.23", "In -2.03 1.17 0.94", "Se 1.38 -2.78 2.35", "Se 3.09 0.19 2.35", "Se 1.33 4.37 3.01", "Se -3.12 -3.34 3.01", "In -0.42 -1.58 -1.11", "In 1.16 1.15 -1.11", "In 3.57 -2.06 1.08", "In -0.70 5.17 1.41", "In -4.83 -1.98 1.41", "Se -2.53 3.59 2.43", "Se -4.38 0.39 2.43", "In 1.30 -5.26 1.31", "In 5.21 1.50 1.31", "In -2.70 -5.50 1.49", "In 3.41 5.09 1.49"], "next_states_found": [{"higher_by_eV": {"HSE06": 0.32}, "net_spin_μB": 1, "structure": "One In lies 1.11 Å outwards and 0.94 Å sideways from a site of In, with 1 Se at 2.51 Å, 1 W at 2.54 Å and 1 In at 3.24 Å. From it, that site's other neighbours are 1 Se at 3.25 Å and 1 In at 3.63 Å. One W lies 1.89 Å from the sheet's middle plane, in a hollow, with 5 In at 2.54, 2.73, 2.76, 2.92 and 3.44 Å and 2 Se at 2.64 and 2.75 Å. A site of Se is empty, and around it In–In is 3.24 Å, against 4.04 Å in the perfect sheet. Those two sites are 2.65 Å apart. Of the host's atoms, these have drawn together: In–In from 4.04 to 3.24 Å. The sheet bends by 0.4 Å across the cell."}, {"higher_by_eV": {"HSE06": 0.63}, "net_spin_μB": 3, "structure": "One In lies 1.10 Å inwards and 0.38 Å sideways from a site of In, with 1 W at 2.56 Å and 1 In at 2.70 Å. From it, that site's other neighbours are 2 Se at 3.44 and 3.46 Å. One W lies 0.14 Å beyond the sheet's outer plane of atoms, with 3 In at 2.56 and 2.87 (×2) Å and 2 Se at 2.64 Å. A site of Se is empty, and around it In–In is 3.40 Å, against 4.04 Å in the perfect sheet. Those two sites are 2.65 Å apart."}]}], "lowest_neutral_shapes_of_the_search": [{"method": "r²SCAN+rVV10, roughly, in the small cell", "above_the_lowest_eV": 0.0, "net_spin_μB": 2, "structure": "One In lies 1.42 Å outwards and 1.01 Å sideways from a site of In, with 2 Se at 2.48 and 3.09 Å, 1 W at 2.60 Å and 1 In at 3.29 Å. From it, that site's other neighbours are 1 In at 3.89 Å. One W lies 1.94 Å from the sheet's middle plane, in a hollow, with 5 In at 2.60, 2.73, 2.84, 2.96 and 3.34 Å and 2 Se at 2.62 and 2.66 Å. A site of Se is empty, and around it In–In is 3.27 Å, against 4.01 Å in the perfect sheet. Those two sites are 2.65 Å apart. The sheet bends by 0.2 Å across the cell."}, {"method": "r²SCAN+rVV10, roughly, in the small cell", "above_the_lowest_eV": 0.1, "net_spin_μB": 0, "structure": "One In lies 1.31 Å outwards and 1.14 Å sideways from a site of In, with 2 Se at 2.51 and 2.94 Å, 1 W at 2.64 Å and 1 In at 3.13 Å. From it, that site's other neighbours are 1 In at 3.82 Å. One W lies 2.07 Å from the sheet's middle plane, in a hollow, with 2 Se at 2.48 and 2.51 Å and 5 In at 2.64, 2.78, 2.84, 2.93 and 3.05 Å. A site of Se is empty, and around it In–In is 3.20 Å, against 4.01 Å in the perfect sheet. Those two sites are 2.65 Å apart. Of the host's atoms, these have drawn together: In–In from 4.01 to 3.20 Å. Of the host's atoms, these have drawn apart: In–Se from 2.64 to 3.10 Å and In–Se from 2.64 to 3.28 Å. The sheet bends by 0.2 Å across the cell."}, {"method": "r²SCAN+rVV10, roughly, in the small cell", "above_the_lowest_eV": 0.22, "net_spin_μB": 4, "structure": "One W lies 2.65 Å from the sheet's middle plane, in a hollow, with 2 Se at 2.65 and 2.73 Å and 4 In at 2.71, 2.73, 3.00 and 3.35 Å. A site of Se is empty, and around it In–In is 3.21, 3.25 and 4.49 Å, against 4.01 Å in the perfect sheet. Of the host's atoms, these have drawn together: In–In from 4.01 to 3.21 Å and In–In from 4.01 to 3.25 Å."}, {"method": "r²SCAN+rVV10, roughly, in the small cell", "above_the_lowest_eV": 0.3, "net_spin_μB": 2, "structure": "One W lies 0.31 Å beyond the sheet's outer plane of atoms, in a hollow, with 2 Se at 2.54 and 2.58 Å and 3 In at 2.59, 2.89 and 2.93 Å. A site of Se is empty, and around it In–In is 3.26, 3.47 and 3.53 Å, against 4.01 Å in the perfect sheet. Of the host's atoms, these have drawn together: In–In from 4.01 to 3.26 Å. Of the host's atoms, these have drawn apart: In–Se from 2.64 to 3.50 Å. The sheet bends by 0.2 Å across the cell."}], "the_same_neutral_atoms_as_another_defect": {"lower_by_eV": {"HSE06": 1.59, "r²SCAN+rVV10": 1.45}, "method": "HSE06", "net_spin_μB": 2, "structure": "One W lies 0.10 Å from the sheet's middle plane, in line with a site of Se along the normal, with 6 In at 2.69 (×3) and 2.78 (×3) Å and 1 Se at 2.85 Å. A site of Se is empty, and around it In–In is 3.61 Å, against 4.04 Å in the perfect sheet."}, "run_times": ["r²SCAN+rVV10 single point in our DFT code (36 atoms): 12 s on 4 vCPUs (AMD EPYC).", "r²SCAN+rVV10 rough relaxations of the search, up to eight in turn, in our DFT code, 34 runs (36 atoms): 94 to 1,834 s each on 4 vCPUs (AMD EPYC 9755).", "relaxations with a learned potential, and not DFT (36 atoms): 2 s on one shared H100.", "r²SCAN+rVV10 single point in our DFT code, 7 runs (144 atoms): 79 to 405 s each on 16 vCPUs (AMD EPYC, AMD EPYC 9755).", "r²SCAN+rVV10 relaxation in our DFT code, 26 runs (144 atoms): 267 to 1,260 s each on 16 vCPUs (AMD EPYC 9755, Intel Xeon 6975P-C).", "HSE06 single point in our DFT code (144 atoms): 15 s on one H200.", "HSE06 relaxation in our DFT code, 26 runs (144 atoms): 18 to 46 s each on one H100.", "r²SCAN+rVV10 relaxation in our DFT code, in which at least one calculation stopped for want of memory (144 atoms): 2,487 s on 16 vCPUs (AMD EPYC 9755).", "r²SCAN+rVV10 relaxation in our DFT code (144 atoms): 47 s on one H100.", "r²SCAN+rVV10 search for a lower electronic state in our DFT code, 4 runs (144 atoms): 919 to 1,118 s each on 16 vCPUs (AMD EPYC 9755, Intel Xeon Platinum 8488C).", "HSE06 search for a lower electronic state in our DFT code, 7 runs (144 atoms): 50 to 81 s each on one H100.", "screened hybrid single point in our DFT code (144 atoms): 53 s on one H200.", "screened hybrid single point with a search for a lower electronic state in our DFT code, 5 runs (144 atoms): 88 to 216 s each on one H100.", "rev-vdW-DF2 single point in our DFT code (144 atoms): 48 s on 16 vCPUs (AMD EPYC).", "rev-vdW-DF2 relaxation with a search for a lower electronic state in our DFT code, 5 runs (144 atoms): 362 to 1,141 s each on 16 vCPUs (AMD EPYC 9755).", "r²SCAN+rVV10 spin–orbit single point in our DFT code (144 atoms): 18 s on one H200.", "r²SCAN+rVV10 spin–orbit single point with a search for a lower electronic state in our DFT code, 5 runs (144 atoms): 30 to 61 s each on one H100.", "r²SCAN+rVV10 search for a lower electronic state in our DFT code, in which at least one calculation stopped for want of memory, 2 runs (144 atoms): 571 to 693 s each on 16 vCPUs (AMD EPYC 9755, Intel Xeon Platinum 8488C).", "r²SCAN+rVV10 search for a lower electronic state in our DFT code, 2 runs (144 atoms): 26 to 35 s each on one H100."]}